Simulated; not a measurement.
{"formula": "KCa2NpO6", "space_group": "R3", "property": "refractive index and optical absorption", "method": {"name": "r²SCAN with spin–orbit coupling, by independent particles, with the shift that would give HSE06's gap without the coupling, and without excitons, local fields or phonons", "program": "dft", "known_error": "In our tests it missed 15 measured gaps of compounds of Tl, Pb or Bi by 0.4 eV on average, mostly too low, and eight refractive indices were 4% too high."}, "notes": ["Each transition is smeared by 0.1 eV, which limits how well an onset is placed.", "The remaining notes are on the crystal's structure and ground state.", "Where empty 5f levels set the gap, that in r²SCAN can be far narrower than a hybrid functional's, and we haven't tested it against measurement.", "With spin–orbit coupling a gap in r²SCAN is usually too narrow, so it needn't be nearer the real one than the gap without."], "caution": "Some of these results are doubtful; see the notes after them.", "values": {"refractive_index_at_long_wavelengths": 1.91, "electronic_permittivity": 3.66, "refractive_index_at_589_nm": 1.97, "refractive_index_at_589_nm_by_polarisation": {"across c": 1.98, "along c": 1.95}, "birefringence_at_long_wavelengths": 0.023, "birefringence_at_589_nm": 0.027, "abbe_number": 18, "onset_of_direct_absorption_at_1_per_μm_eV": 2.98, "onset_above_band_gap_eV": 0.03, "onset_of_direct_absorption_at_10_per_μm_eV": 4.66, "direct_absorption_at_589_nm_per_μm": 0, "efficiency_of_an_ideal_solar_cell_0.5_μm_thick_by_direct_absorption_percent": 4.0}, "structure": {"cell": {"a": 5.909, "c": 15.713}, "sites": [["K", "3a", 0, 0, 0], ["Ca", "3a", 0, 0, 0.2128], ["Ca", "3a", 0, 0, 0.7326], ["Np", "3a", 0, 0, 0.5274], ["O", "9b", 0.0389, 0.3637, 0.1289], ["O", "9b", 0.095, 0.7088, 0.2749]], "relaxed_in": "r²SCAN", "starting_structure": "a calculated one from the Alexandria database"}, "ground_state": {"method": "r²SCAN", "program": "dft", "energy_above_hull_meV_per_atom": 72, "magnetic_order": "none"}, "notes_on_the_results": {"notes": ["Every transition is moved up by 1.72 eV, which without the coupling would make the least direct gap 3.25 eV, as in HSE06. The coupling narrows r²SCAN's least direct gap by 0.29 eV, to 1.24 eV, which the shift makes 2.96 eV. It narrows r²SCAN's band gap by 0.29 eV, and the same change turns the 3.25 eV in HSE06 into 2.95 eV.", "Some polarisation reaches 1 per μm at 2.97 eV, and at 3.05 eV all of them do, a spread of 0.09 eV. By axis, it is first reached at 2.97 eV across c and 3.05 eV along c.", "Up to 10 eV, the mean ε₂, smoothed by 0.1 eV, has 6 peaks, of which the lowest in energy and the most prominent are 0.29 at 3.2 eV, 5.2 at 4.9 eV, 6.7 at 7.4 eV and 7.0 at 8.8 eV.", "Sunlight (AM1.5G) offers 2.1 mA/cm² above the band gap of 2.95 eV, of which a film 500 nm thick on a mirror, with no reflection at its front, absorbs 1.7. With only the radiative loss of a perfect absorber with that gap, a film's efficiency would be 4.0%. That is as uncertain as the absorption near the edge.", "Without the coupling, by the same functional and shift, absorption would reach 1 per μm at 3.34 eV, which is 0.09 eV above its band gap of 3.25 eV; the index at 589 nm would be 1.98; the Abbe number would be 20.6; a film's efficiency would be 1.8%.", "With an empty 5f shell, the real absorption can begin far under HSE06's gap. UO₃'s begins about 1 eV under it (Wei et al., Chem. Sci. 16, 6744, 2025), and uranyl salts absorb from 2.5 eV (Skrodzki et al., Sci. Rep. 8, 11629, 2018), though our HSE06 gives UO₂F₂ a gap of 5.0 eV. The shift exceeds the unshifted direct gap with the coupling, so the strength of the absorption near the edge is uncertain. r²SCAN misplaces the f levels of Np, so the transitions from or to them are unreliable."]}, "run_times": {"this_property": ["r²SCAN single point (10 atoms, 4×4×4 k-mesh): 6 s on 4 vCPUs (AMD EPYC).", "HSE06 single point with band energies (10 atoms, 4×4×4 k-mesh, bands at 1 k-point): 19 s on 16 vCPUs (AMD EPYC).", "r²SCAN+SOC single point with band energies (10 atoms, 4×4×4 k-mesh, with a search for the band edges over many further k-points): 76 s on 16 vCPUs (Intel Xeon).", "r²SCAN+SOC single point with independent-particle optics (10 atoms, 98 k-points, 6,272-point k-mesh for the optics, 112 empty bands): 13 min on 32 vCPUs (AMD EPYC).", "r²SCAN single point with independent-particle optics (10 atoms, 98 k-points, 6,272-point k-mesh for the optics, 56 empty bands): 5.5 min on 16 vCPUs (Intel Xeon).", "r²SCAN single point with independent-particle optics (10 atoms, 100 k-points, 56 empty bands, k·p interpolation between the k-points): 1.7 min on 4 vCPUs (AMD EPYC).", "Together these used 8.8 vCPU-hours."]}}